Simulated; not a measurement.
{"formula": "SrMg2As2", "space_group": "P-3m1", "property": "point defect", "of": {"defect": "As vacancy"}, "method": {"name": "HSE06 supercell at one k-point, with the atoms held where r²SCAN+rVV10 left them after a search in PBEsol, and corrected for its size", "program": "VASP 6.6.1, with our DFT code for the band gap and the permittivities, and pydefect 0.10.1 for the correction", "known_error": "Seven anion vacancies' levels were 0.5 eV from measured ones on average."}, "notes": ["Charges from +3 to +1 were calculated, in a supercell of 50 atoms whose images lie 10.6 Å apart. There, at one mean-value k-point, away from Γ, VASP relaxed six defect structures with PBEsol, and then, with r²SCAN+rVV10, the best at each charge that the defect held. A relaxation stops, often at its first step in the second functional, once it is predicted to gain under 4 meV more in the first or 8 meV in the second, and that gain is counted. One that runs out of steps may have up to 50 meV left. The size correction (after Kumagai and Oba) uses a static permittivity of 12.4 to 14.2 by axis.", "A shallow level's depth isn't the hybrid's own, since the model takes its mass and permittivity from the study in r²SCAN.", "The remaining notes are on the crystal's structure and ground state.", "The gap in r²SCAN+rVV10 is typically 20 to 30% too narrow, by our tests."], "caution": "Some of these results are doubtful; see the notes after them.", "structure": {"cell": {"a": 4.401, "c": 7.385}, "sites": [["Sr", "1a", 0, 0, 0], ["Mg", "2d", "1/3", "2/3", 0.3715], ["As", "2d", "1/3", "2/3", 0.738]], "relaxed_in": "r²SCAN+rVV10", "starting_structure": "a calculated one from the Materials Project"}, "values": {"host_band_gap_eV": 1.95, "stable_charges": [2, 1, 0], "further_charges_may_be_stable": true, "transition_levels": [{"charges": "+2/+1", "above_valence_band_eV": 0.31, "below_conduction_band_eV": 1.64}, {"charges": "+1/0", "above_valence_band_eV": 1.92, "below_conduction_band_eV": 0.03, "kind": "shallow donor"}]}, "ground_state": {"method": "r²SCAN+rVV10", "program": "our DFT code", "energy_above_hull_meV_per_atom": 0, "magnetic_order": "none"}, "notes_on_the_results": {"notes": ["VASP then ran HSE06 on three of the defect's structures and on the perfect cell, with the atoms held. Those are the states that were stable in r²SCAN or might become so, and the hybrid hasn't tested any other charge. The valence-band top is the perfect cell's highest level, moved by r²SCAN's step from its k-point to the true top, and the gap of 2.0 eV is HSE06's by our DFT code.", "As the Fermi level rises through the gap, the defect's charge goes from +2 to +1, then 0. (+2/+1) lies 0.31 eV above the valence-band top and 1.64 eV below the conduction-band bottom. (+1/0) is shallow: no supercell had that charge, and a hydrogen-like model with a calculated band mass of 0.38 free-electron masses binds it by roughly 0.03 eV. No negative state was found to be stable in the gap.", "Counting from the valence-band top, the study from r²SCAN+rVV10's energies, in the same gap, has (+2/+1) at 0.31 eV; (+1/0) shallow, about 0.03 eV from the conduction-band bottom by a hydrogen-like model.", "At a charge of +2, with one unpaired electron, its 4 nearest Mg (at first 2.67 to 2.71 Å away) move about 0.2 Å outwards, and its 3 nearest Sr (at first 3.19 Å away) move about 0.15 Å outwards. At a charge of +1, its 4 nearest Mg (at first 2.67 to 2.71 Å away) move by under 0.05 Å on average, and its 3 nearest Sr (at first 3.19 Å away) move about 0.1 Å outwards.", "No run was made at a charge of 0, so a deeper state there isn't ruled out. No run was made at a negative charge, since the search stops where PBEsol shows no level of the defect's own for more electrons, so such a state isn't ruled out. No search was made for a distortion that traps its electron on the host's atoms, and one so light is taken to stay free."]}, "run_times": {"this_property": ["Our DFT code, r²SCAN single point, 2 runs (5 atoms): 6 s (75 k-points) and 7 s (375 k-points) on 4 vCPUs (AMD EPYC).", "Our DFT code, r²SCAN single point with band energies, 2 runs (5 atoms, 75 k-points): 7 s (bands at 25 k-points) and 9 s (bands at 69 k-points) on 4 vCPUs (AMD EPYC).", "Our DFT code, HSE06 single point with band energies (5 atoms, 75 k-points, bands at 4 k-points): 20 s on 16 vCPUs (AMD EPYC).", "Our DFT code, r²SCAN single point with band energies (5 atoms, 196 k-points, bands at 4 k-points): 6 s on 4 vCPUs (AMD EPYC).", "Our DFT code, r²SCAN DFPT Γ-point phonons, permittivity and Born charges with their ground state (5 atoms, 144 k-points, 320-point k-mesh for the density and further k-points of its own for the field's response): 20 s on 16 vCPUs (AMD EPYC).", "pydefect, finite-size charge corrections, 12 runs: 2 to 3 s each on 4 vCPUs, summing to 29 s.", "Its runs, timed or not, include those on the perfect crystal, and the semilocal search for the defect's structures."]}}